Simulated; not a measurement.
{"formula": "Rb2Ga2Sb2Se", "space_group": "C2/m", "property": "Bader charges", "method": {"name": "r²SCAN+rVV10, with Bader's analysis of the density", "program": "our DFT code", "known_error": "In our tests on over 100 crystals, our DFT code's and VASP's mean charges of an element differed by 0.01 e in the median, and by about 0.3 e at most, in perchlorates, where our DFT code's match a calculation with all the electrons."}, "notes": ["A Bader charge is not an oxidation state: in a salt it's usually smaller, and in an alloy it also counts how the atoms share the space.", "Our own script averages the atoms' charges, and gives any maximum of the density on a bond between two like atoms of a non-metal or metalloid to those atoms.", "The values leave out spin–orbit coupling."], "caution": "The crystal's structure or ground state is in some doubt; see the notes after the results.", "values": {"mean_charges_e": {"Rb": 0.78, "Ga": 0.51, "Sb": -0.74, "Se": -1.11}, "mean_basin_volumes_Å3": {"Rb": 30.1, "Ga": 19.5, "Sb": 47.5, "Se": 36.4}}, "structure": {"cell": {"a": 14.365, "b": 4.346, "c": 8.73, "beta": 122.19}, "sites": [["Rb", "4i", 0.4394, 0, 0.6717], ["Ga", "4i", 0.1888, 0, 0.0629], ["Sb", "4i", 0.1941, 0, 0.7532], ["Se", "2a", 0, 0, 0]], "relaxed_in": "r²SCAN+rVV10", "starting_structure": "a calculated one from the Alexandria database"}, "ground_state": {"method": "r²SCAN+rVV10", "program": "our DFT code", "energy_above_hull_meV_per_atom": 58, "magnetic_order": "none"}, "notes_on_the_results": {"notes": ["The remaining notes are on the crystal's structure and ground state.", "In r²SCAN+rVV10, a gap as narrow as this crystal's is often half the real one, or less."]}, "run_times": {"this_property": ["Our DFT code, r²SCAN+rVV10 single point with Bader charges (7 atoms, 189 k-points): 30 s on 4 vCPUs (Intel Xeon)."]}}